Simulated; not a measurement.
{"fragment": "CoCp2", "formula": "CoC10H10", "covered_by": "(Cp)*, 3 in the cell, or 1.9 a nm²", "abbreviations": {"Cp": "cyclopentadienyl, C5H5"}, "face": "CoSi(100)", "about": "Part of a network of reactions for the thermal atomic layer deposition of CoSi on itself. The slab was cut from the crystal at rev-vdW-DF2's lattice (a = 4.419 Å), and is 7.5 Å thick, with its lowest 50% of atoms held and Co and Si outermost. In rev-vdW-DF2 it had the lowest surface energy, by only 1 to 3%, of 29 endings of 6 low-index faces that aren't polar, each in its smallest cell, at chemical potentials midway between those of the film's equilibria with its two neighbouring solids. In rev-vdW-DF2's tests of this slab with Cl, CO and an adatom, a finer k-mesh than the energies' moved an energy of adsorption by up to 0.008 eV (0.5%), a wider cell (where the site was the same) by 0.005 eV (0.3%), and more held layers by 0.01 eV (0.7%), where the percentages are of those energies' mean size. The clean slab has no moment in rev-vdW-DF2, but r²SCAN+rVV10 has a magnetic state that is 20 meV an atom lower, which isn't used.", "method": "Plane-wave PAW DFT in our DFT code. rev-vdW-DF2 made the structures and vibrations, from starts that learned potentials proposed, and r²SCAN+rVV10, optB88-vdW and RPBE are single points on those structures. optB88-vdW is close kin to rev-vdW-DF2, so their agreement shows little. RPBE has no dispersion, so it binds large fragments too weakly, to the slab and to each other. A star marks what is adsorbed. Energies are electronic, with no zero-point energy unless they say so. PET-MAD ran with D3 dispersion. The slab is Co64Si64, with its lowest 64 atoms held, in a cell of 1.56 nm² by 27.5 Å, with a dipole correction. Its k-mesh is 2×2 shifted for structures and 2×2 shifted for energies, which are extrapolated from a Gaussian smearing of 0.2 eV. Each energy had a search for lower electronic states. rev-vdW-DF2's also tested for a magnet, and the other methods have spin only where it found one. In a bond or a structure the slab's atoms are marked (s) and the layer's (l), and z is from the slab's highest atom under the layer alone. Atoms count as bonded within 1.22 times the sum of their covalent radii plus 0.1 Å, and hollows of different stacking aren't told apart. Wavenumbers are with the slab held still, so by the reduced mass the stretch of a bond to one of its atoms is too low, by up to about half where that atom is much the lighter. The layer is held still too, so the stretch of a heavy atom's bond to one of its light atoms can be several times too low. The layer's copies are spectators, and whatever the equation names is added to them. Every structure has that same count, which stay whole on the slab but are arranged anew, and its energy is taken against the layer alone, as its own search arranged it, which needn't be the lowest way. What is added can squeeze the spectators into the rest of a small cell, which can cost more than on a wide face at this coverage. Only a metal atom that is added, bare or in a complex, may bond to spectators, and not if one of its ligands is their like. Any other bond to one counts as another species, and so as another step. Whether such a layer would form, or last at a process's temperature, isn't tested here.", "the_layer_alone_in_rev-vdW-DF2": {"copies_by_their_bonds": {"C to 1 Co (×2); C to 1 Si": 3}}, "known_errors": ["Against 9 binding energies of H, O and small molecules on Ru, Rh and Ir, derived from measurements, the mean absolute error was 0.33 eV (29% of the mean size) in rev-vdW-DF2, 0.49 (43%) in r²SCAN+rVV10, 0.33 (29%) in optB88-vdW and 0.29 (25%) in RPBE. In rev-vdW-DF2, all of them were too strong. RPBE's error is mostly that of NH₃ and two alkanes, which it binds too weakly or not at all. In rev-vdW-DF2, 7 differences between them of over 0.2 eV (0.61 on average) were 25% off, and 100% had the right sign. So rev-vdW-DF2 missed our pass mark (0.2 eV and 25%, with differences under 50% off and 85% right in sign). Trends between faces are barely tested. No measured case had a halogen, a precursor or a large ligand, or was on Mo or a compound.", "In all 26 whole reactions that were checked against tabulated enthalpies (of metal halides, carbonyls and RuO₄), all four methods put the way from the gaseous precursor to the film too far uphill, by a mean 1.6 to 1.9 eV a molecule (47% to 57% of the mean size). Their spread doesn't show this error, and how it's shared among the steps is unknown.", "That check is of clean faces. Among spectators only two values were checked, water's binding among O on Ru and CO's barrier to burning among O on Rh (with 0.44 of a layer, against the measured 0.5), and the mean absolute error was 0.18 eV (20% of the mean size) in rev-vdW-DF2, 0.33 (37%) in r²SCAN+rVV10, 0.18 (21%) in optB88-vdW and 0.27 (30%) in RPBE. These are too few for a pass.", "A lower arrangement may exist. A fragment that is no step's reactant has seldom had such a start.", "Of 161 random states and tops on covered faces, a search twice as long from another seed found one lower by over 0.1 eV for 29 (18%), by 1.12 eV at most, and only a higher one for 25. It found one for 1 of the 2 that had none.", "In 14 random cases with no spin in the narrower cells, VASP's r²SCAN+rVV10 gave the saddles' heights over their two ends within 0.008 eV of this program's on average (1.0% of their mean size), and 0.04 eV at worst."], "search": "The learned potential PET-MAD relaxed 56 starts, and then 32 changes to the lowest. The starts brought the free molecule down onto the layer or into a hole in it, or took its poses from the clean face, so a lower form may lie behind a barrier. Another learned potential relaxed the lowest again. DFT relaxed 5 of the proposed structures.", "reaction": "CoCp2(g) → CoCp2*", "its_energy_eV": {"covered": {"rev-vdW-DF2": -1.4, "r²SCAN+rVV10": -1.3, "optB88-vdW": -1.46, "RPBE": 0.0, "range": "1.46 eV, 140% of their mean size (0.16 eV without RPBE)", "signs": "too near zero to tell"}, "clean": {"rev-vdW-DF2": -1.41, "r²SCAN+rVV10": -1.33, "optB88-vdW": -1.4, "RPBE": -0.28}}, "rise_from_the_clean_face_eV": {"rev-vdW-DF2": 0.01, "r²SCAN+rVV10": 0.03, "optB88-vdW": -0.06, "RPBE": 0.28, "range": "0.34 eV, of values near zero (0.09 eV without RPBE)", "signs": "differ, but only by RPBE's"}, "in_rev-vdW-DF2": {"bonded": "C to 1 Co (×2)", "bonded_on_the_clean_face": "C to 1 Co (×2)", "bonds_to_the_slab_Å": {"C18–Co(s)": [2.22], "C20–Co(s)": [2.18]}, "own_bonds_Å": {"Co1–C2": 2.07, "Co1–C4": 2.06, "C2–C4": 1.43, "Co1–C6": 2.06, "C4–C6": 1.43, "Co1–C8": 2.06, "C6–C8": 1.43, "Co1–C10": 2.05, "C2–C10": 1.43, "C8–C10": 1.43, "Co1–C12": 2.02, "Co1–C14": 2.03, "C12–C14": 1.43, "Co1–C16": 2.02, "C14–C16": 1.43, "Co1–C18": 2.18, "C16–C18": 1.45, "Co1–C20": 2.14, "C12–C20": 1.45, "C18–C20": 1.46}, "bader_charge_e": 0.22, "bader_charges_e": {"Co1": 0.69, "C2": -0.1, "C4": -0.1, "C6": -0.1, "C8": -0.1, "C10": -0.1, "C12": -0.1, "C14": -0.09, "C16": -0.12, "C18": -0.15, "C20": -0.17}, "work_function_eV": {"the_layer_alone": 4.33, "with_it": 3.53}, "moment_of_the_cell_μB": 0.31, "wavenumbers_cm-1": "34 39 47 53 75 84 126 184 210 266 299 323 380 389 444 460 539 567 568 749 782 800 804 808 809 813 817 830 839 851 881 884 889 954 988 995 996 1035 1039 1040 1045 1069 1109 1231 1244 1278 1313 1331 1336 1377 1383 1404 1406 3116 3121 3123 3128 3131 3135 3140 3144 3147 3154", "to_the_nearest_spectators_Å": ["H21–H(l) 1.97", "H19–H(l) 2.27", "H7–H(l) 3.48"], "structure_Å": "Co1 0.00 0.00 4.07; C2 0.09 0.49 6.08; H3 -0.19 1.45 6.50; C4 1.39 0.14 5.59; H5 2.27 0.79 5.58; C6 1.33 -1.20 5.10; H7 2.15 -1.75 4.64; C8 0.00 -1.68 5.27; H9 -0.38 -2.66 4.97; C10 -0.77 -0.63 5.87; H11 -1.83 -0.67 6.11; C12 0.54 1.30 2.62; H13 1.34 2.03 2.69; C14 -0.82 1.50 2.99; H15 -1.24 2.42 3.40; C16 -1.53 0.28 2.78; H17 -2.58 0.11 3.01; C18 -0.65 -0.66 2.10; H19 -0.83 -1.73 2.10; C20 0.67 -0.03 2.04; H21 1.61 -0.55 1.93; Co(s) -0.04 -0.32 -0.01; H(l) 3.35 0.16 2.50; H(l) -1.91 -3.64 2.71; H(l) 4.35 -3.63 2.70"}, "doubts": ["Some of these results are doubtful; see the notes after them."], "notes_on_the_results": {"doubts": ["CoCp2* has a moment, but r²SCAN+rVV10 would make the whole slab a magnet. So that method ran without spin, and its energy includes rev-vdW-DF2's change with spin, of -0.00 eV.", "CoCp2* on the clean face has a moment, but r²SCAN+rVV10 would make the whole slab a magnet. So that method ran without spin, and its energy includes rev-vdW-DF2's change with spin, of -0.00 eV."]}, "run_times": ["a search for a fragment's layers with the learned potential PET-MAD (228 atoms): 5,561 s on 16 vCPUs (AMD EPYC).", "anneals by molecular dynamics, and relaxations with a learned potential, and not DFT (158 atoms): 165 s on one shared H100.", "relaxations with a learned potential, and not DFT, 2 runs (158 to 179 atoms): 2 to 4 s each on one shared H100.", "rev-vdW-DF2 relaxation of a slab in our DFT code, 9 runs (158 to 179 atoms): 248 to 4,198 s each on 16 vCPUs (AMD EPYC, Intel Xeon).", "rev-vdW-DF2 single point on a slab in our DFT code, with a search for lower electronic states, 6 runs (158 to 179 atoms): 54 to 4,789 s each on 16 vCPUs (AMD EPYC).", "a search for a fragment's poses with the learned potential PET-MAD (149 atoms): 1,443 s on 16 vCPUs (AMD EPYC).", "a search for a fragment's poses among spectators with the learned potential PET-MAD (179 atoms): 1,008 s on 16 vCPUs (AMD EPYC).", "r²SCAN+rVV10 single point on a slab in our DFT code, with a search for lower electronic states, 2 runs (158 to 179 atoms): 270 to 458 s each on 16 vCPUs (AMD EPYC, Intel Xeon).", "optB88-vdW single point on a slab in our DFT code, with a search for lower electronic states, 2 runs (158 to 179 atoms): 112 to 1,131 s each on 16 vCPUs (AMD EPYC, Intel Xeon).", "RPBE single point on a slab in our DFT code, with a search for lower electronic states, 2 runs (158 to 179 atoms): 104 to 629 s each on 16 vCPUs (AMD EPYC, Intel Xeon).", "rev-vdW-DF2 force constants of an adsorbate by finite differences in our DFT code, 4 runs (179 atoms): 2,601 to 6,079 s each on 16 vCPUs (AMD EPYC, Intel Xeon)."]}